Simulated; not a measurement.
{"formula": "Rb2WI6", "space_group": "I4/m", "property": "magnetic ground state among collinear orders", "method": {"name": "r²SCAN+U+rVV10 (U = 3 eV on W)", "program": "dft", "known_error": "On oxides and halides with a U in our tests, it told rightly whether a magnet has a net moment or is an antiferromagnet in 158 of 184, missed measured ordered moments by 0.3 μB on average, and gave an order to 10 of 11 that really have none. Its competing phases and elements may have used any of our builds. Put on one zero, their energies agreed within 0.13 meV per atom in nine of ten, but about one magnetic run in fifty ended in another state."}, "notes": ["The moments are spins alone, and a site's is that within a sphere whose radius is about 0.4 of its atom's shortest bond. That holds only a third to three quarters of a 4d or 5d ion's spin.", "The values with spin–orbit coupling rest on a further run, with no atom moved and the spins started along c. All the others leave it out.", "The magnetic orders were compared without spin–orbit coupling, which is strong on W, and can change which is lowest."], "caution": "Some of these results are doubtful; see the notes after them.", "values": {"magnetic_order": "antiferromagnetic", "kind_of_order_is_decided_in_this_method": true, "net_moment_μB_per_formula_unit": 0.0, "site_moments_μB": {"W": [1.64, -1.64]}, "with_spin_orbit": {"sizes_of_spin_moments_μB": {"W": 1.6}}, "without_it_on_the_same_k_points": {"sizes_of_spin_moments_μB": {"W": 1.63}}, "list_of_orders": [{"order": "the ground state's order (spins opposed in all of the W–W pairs at 7.66 Å and half at 8.20 Å)", "energy_meV_per_magnetic_atom": -4.2}, {"order": "spins opposed in none of the W–W pairs at 7.66 Å and all at 8.20 Å", "energy_meV_per_magnetic_atom": -3.5}, {"order": "spins opposed in half of the W–W pairs at 7.66 Å and half at 8.20 Å", "energy_meV_per_magnetic_atom": -3.1}, {"order": "parallel spins", "energy_meV_per_magnetic_atom": 0}]}, "structure": {"cell": {"a": 7.665, "c": 12.308}, "sites": [["Rb", "4d", 0, 0.5, 0.25], ["W", "2a", 0, 0, 0], ["I", "4e", 0, 0, 0.2296], ["I", "8h", 0.1962, 0.3022, 0]], "relaxed_in": "r²SCAN+U+rVV10 (U = 3 eV on W)", "starting_structure": "a calculated one from the Open Quantum Materials Database"}, "ground_state": {"method": "r²SCAN+U+rVV10", "program": "dft", "energy_above_hull_meV_per_atom": 3}, "notes_on_the_results": {"notes": ["By their coarse meshes of k-points, the list's energies can be several meV off.", "Spins are opposed in all of the W–W pairs at 7.66 Å and in half at 8.20 Å. The spins form alternating (110) layers, 5.4 Å apart. With its spins parallel, the net moment is 2.00 μB per formula unit, which counts the spin outside the spheres too.", "This is the lowest state found from five collinear starts. The list's distances and energies, per W, are from rougher runs with fewer k-points, on the structure relaxed from parallel spins. With the full k-points, and relaxed only where that promised a gain, this state lies 3.4 meV per W below parallel spins. Relaxing this order promised next to no gain, so its structure is the one to which the parallel start relaxed. The list leaves out the state without moments, which lies at +1225.", "The electrons with a U may settle in several states, and this is the lowest that a search found in this cell. A run that starts from free atoms' orbitals, with high parallel spins, ends instead in a metal. That lies 2 meV per atom above the lowest state that a search of the orbitals finds, with both on a starting guess that a learned potential had relaxed and DFT hadn't.", "The ground state's band edges weren't searched for again with spin–orbit coupling, so its gap with that may be too wide.", "The gap in r²SCAN+U+rVV10 may be too narrow, but a U on Mo or W can also open a gap in a crystal that is really a metal."]}}